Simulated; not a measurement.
{"formula": "GdTi6Sn4", "space_group": "R-3m", "property": "surface energy and work function", "of": {"face": "(0 1 -1 2)", "termination": "Sn, with 2 Ti at 0.24 Å beneath it as cut"}, "method": {"name": "r²SCAN on a slab", "program": "dft", "known_error": "In our r²SCAN tests on four faces of Fe and Ni, work functions were 0.25 to 1.0 eV too low, and Fe's mean surface energy matched measurement; other magnets' are untested."}, "notes": ["The slab was started in the crystal's magnetic order, and no other was tried at the face.", "The surface stress is rough: in our test on one face of a metal, it went from 0.8 to 1.9 N/m with the mesh and the thickness.", "The moments are sizes, for each element's outermost atoms, however deep those lie. Each is within a sphere whose radius is about 0.4 of its atom's shortest bond, so a change in that bond at the face changes the value by that alone.", "The cut breaks 20.6 Ti–Sn (2.87 to 2.96 Å), 8.2 Ti–Ti (3.01 Å), 4.1 Gd–Sn (3.36 Å) and 4.1 Sn–Sn (3.36 Å) bonds per nm², for the two new faces together.", "The slab is bare and stoichiometric. A learned potential (PET-OMat, with Tb for Gd) chose its cut and starting positions, from which r²SCAN relaxed it. A reconstruction may have been missed, and no other thickness was tried.", "The values leave out spin–orbit coupling.", "The remaining notes are on the crystal's structure and ground state.", "r²SCAN can give a metal moments that are too large, or that the real one lacks, and can choose the wrong order."], "caution": "The crystal's structure or ground state is in some doubt; see the notes after the results.", "values": {"surface_energy_J_per_m2": 1.36, "work_function_eV": 4.4, "tensile_surface_stress_averaged_over_directions_N_per_m": 1.2, "outer_atoms_move_out_from_slab_middle_A": {"Sn": -0.03}, "moment_within_spheres_of_topmost_atoms_μB": {"Ti": 1.27, "Gd": 7.1}, "their_moment_within_spheres_in_the_crystal_μB": {"Ti": 0.9, "Gd": 7.15}}, "structure": {"cell": {"a": 5.816, "c": 22.916}, "sites": [["Gd", "3a", 0, 0, 0], ["Ti", "18h", 0.1606, 0.8394, 0.4379], ["Sn", "6c", 0, 0, 0.1292], ["Sn", "6c", 0, 0, 0.3319]], "relaxed_in": "r²SCAN", "starting_structure": "a calculated one from the Open Quantum Materials Database", "slab": {"atoms": 33, "thickness_A": 13.8, "surface_cell": {"a": 5.82, "b": 8.34, "gamma": 90.0}}}, "ground_state": {"method": "r²SCAN", "program": "dft", "energy_above_hull_meV_per_atom": 0, "magnetic_order": "ferrimagnetic", "kind_of_order_is_decided_in_this_method": false}, "notes_on_the_results": {"notes": ["The remaining notes are on the crystal's structure and ground state.", "The magnetic order is undecided, since the lowest states are too close to rank with confidence."]}, "run_times": {"this_property": ["The learned potential PET-OMat, first guess at the structure, which DFT may not use (11 atoms): 8 s on 4 vCPUs (AMD EPYC).", "The learned potential PET-OMat, screening and relaxations of candidate slabs, 4 runs (at most 96 atoms): from 42 s (1 face) to 2.3 min (12 faces) on 16 vCPUs, summing to 4.7 min.", "r²SCAN relaxation in a fixed cell, 5 runs (spin-polarised, cell with vacuum): from 35 s (22 atoms, 49 k-points, 4 steps) to 9.3 min (66 atoms, 21 k-points, 7 steps) on 16 vCPUs (AMD EPYC), summing to 21 min.", "r²SCAN single point, 9 runs (spin-polarised): from 46 s (22 atoms, 100 k-points, cell with vacuum) to 7.3 min (66 atoms, 40 k-points, cell with vacuum) on 16 vCPUs (AMD EPYC), summing to 25 min.", "Together these used 13 vCPU-hours.", "These runs were for 5 cuts of its faces together."]}}